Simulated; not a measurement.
{"formula": "Hf2SnF11", "space_group": "Ibam", "property": "effective masses", "method": {"name": "r²SCAN without spin–orbit coupling or phonons, as the bare bands' conductivity masses, averaged over each edge's carriers at 300 K", "program": "The DFT code and BoltzTraP2 26.3.1"}, "notes": ["A carrier's mass is the harmonic mean over directions.", "The distance to the next band is the least at one k-point, among the states within 0.1 eV of the edge.", "The moments are held in their order, which a real crystal may have lost at 300 K. Another order, even of nearly the same energy, can halve or double a heavy mass.", "The remaining notes are on the crystal's structure and ground state.", "r²SCAN can choose the wrong magnetic order, or give one to a crystal that really has none."], "caution": "Some of these results are doubtful; see the notes after them.", "values": {"electron_mass_mₑ": 9.3, "electron_masses_by_direction_mₑ": {"along b": 7.0, "along c": 7.7, "along a": 19}, "electron_density_of_states_mass_mₑ": 10, "effective_density_of_conduction_states_at_300_K_per_cm3": 7.9e+20, "distance_to_the_next_conduction_band_of_its_spin_eV": 0.0, "hole_mass_mₑ": 10, "hole_masses_by_direction_mₑ": {"along a": 8.1, "along b": 12, "along c": 13}, "hole_density_of_states_mass_mₑ": 11, "effective_density_of_valence_states_at_300_K_per_cm3": 9.3e+20, "distance_to_the_next_valence_band_of_its_spin_eV": 0.0}, "structure": {"cell": {"a": 7.694, "b": 9.847, "c": 10.485}, "sites": [["Hf", "8j", 0.1373, 0.3186, 0], ["Sn", "4a", 0, 0, 0.25], ["F", "4d", 0.5, 0, 0], ["F", "8j", 0.1278, 0.7187, 0], ["F", "16k", 0.103, 0.1822, 0.1425], ["F", "16k", 0.2296, 0.0732, 0.3662]], "relaxed_in": "r²SCAN", "starting_structure": "a calculated one from the Alexandria database"}, "ground_state": {"method": "r²SCAN", "program": "dft", "energy_above_hull_meV_per_atom": 112, "magnetic_order": "antiferromagnetic"}, "notes_on_the_results": {"notes": ["The gap of these bands, 0.72 eV, is well under HSE06's, 1.58, so their edges may be other states than the real ones, or have other shapes.", "The magnetic cell is twice as large as the crystal's primitive cell. That folds the bands, so the next band can be the same one, brought from another wavevector.", "The remaining notes are on the crystal's structure and ground state.", "Where a spin is spread over several atoms, as here, the gap in r²SCAN was typically about half of HSE06's in our tests.", "By the formula's charges, its Sn has a partly filled s shell, so in the real crystal those ions may split into two valences, and have no moments. In our tests the lowest forms of BaBiO₃, SrBiO₃ and BiO₂ had two Bi sites and no moments."], "on_the_method": {"known_error": "We have no test on magnets or on bands as narrow as its electrons' and holes', whose masses depend strongly on the functional, and whose real carriers often hop as small polarons."}}, "run_times": {"this_property": ["r²SCAN single point with band energies, 6 runs (56 atoms, 128 k-points, spin-polarised): from 56 s (bands at 33 k-points) to 7.9 min (bands at 320 k-points) on 16 vCPUs (AMD EPYC), summing to 26 min.", "BoltzTraP2, band interpolation and Boltzmann transport (56 atoms, 8 bands, 329 irreducible k-points): 6 s on 4 vCPUs (AMD EPYC).", "Together these used 6.8 vCPU-hours."]}}